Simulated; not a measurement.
{"formula": "C21H18O7", "space_group": "P1", "property": "band gap", "method": {"name": "HSE06, without phonons or spin–orbit coupling, but for the values that name the coupling", "program": "dft", "known_error": ""}, "notes": ["Coordinates of k are in the reciprocal axes of the conventional cell."], "caution": "The crystal's structure or ground state is in some doubt; see the notes after the results.", "values": {"band_gap_eV": 2.5, "gap_type": "indirect, but nearly direct", "valence_top_at": "zone-boundary point k = (0, 0.5, 0)", "conduction_bottom_at": "zone-boundary point k = (0, 0, 0.5)", "least_direct_gap_eV": 2.52, "least_direct_gap_at": "zone-boundary point k = (0, 0, 0.5)", "band_gap_with_spin_orbit_eV": 2.5}, "structure": {"cell": {"a": 3.753, "b": 8.085, "c": 14.442, "alpha": 72.1, "beta": 85.26, "gamma": 84.18}, "sites": [["C", "1a", 0, 0, 0], ["C", "1a", 0.0504, 0.2601, 0.4508], ["C", "1a", 0.0446, 0.9755, 0.2118], ["C", "1a", 0.066, 0.9811, 0.3061], ["C", "1a", 0.1088, 0.1259, 0.0326], ["C", "1a", 0.1384, 0.1188, 0.1327], ["C", "1a", 0.1858, 0.1278, 0.3239], ["C", "1a", 0.2562, 0.265, 0.1499], ["C", "1a", 0.2799, 0.27, 0.2446], ["C", "1a", 0.3698, 0.5703, 0.6574], ["C", "1a", 0.3957, 0.7394, 0.5942], ["C", "1a", 0.472, 0.5254, 0.7525], ["C", "1a", 0.5249, 0.8644, 0.6267], ["C", "1a", 0.507, 0.5475, 0.1858], ["C", "1a", 0.6027, 0.6521, 0.7843], ["C", "1a", 0.6289, 0.8224, 0.7227], ["C", "1a", 0.7602, 0.9463, 0.7618], ["C", "1a", 0.8492, 0.7151, 0.9171], ["C", "1a", 0.8516, 0.8962, 0.8596], ["C", "1a", 0.8482, 0.7019, 0.3757], ["C", "1a", 0.964, 0.0295, 0.8972], ["H", "1a", 0.0451, 0.6367, 0.3356], ["H", "1a", -0.0404, 0.2028, 0.5266], ["H", "1a", 0.1769, 0.2471, 0.9785], ["H", "1a", 0.2651, 0.4718, 0.6326], ["H", "1a", 0.3075, 0.7755, 0.5207], ["H", "1a", 0.3257, 0.3744, 0.0881], ["H", "1a", 0.2881, 0.6084, 0.1382], ["H", "1a", 0.4503, 0.3954, 0.8023], ["H", "1a", 0.5458, 0.9956, 0.5785], ["H", "1a", 0.5979, 0.6416, 0.2167], ["H", "1a", 0.5979, 0.7356, 0.3381], ["H", "1a", 0.7258, 0.5019, 0.1432], ["H", "1a", 0.8232, 0.3231, 0.4069], ["H", "1a", 0.798, 0.6155, 0.4491], ["H", "1a", 0.8988, 0.1661, 0.7514], ["H", "1a", 0.9325, 0.8751, 0.0487], ["H", "1a", 1.2421, 0.3557, 0.4458], ["H", "1a", 0.9441, 0.8644, 0.1989], ["O", "1a", -0.0229, 0.8523, 0.3879], ["O", "1a", 0.2178, 0.119, 0.418], ["O", "1a", 0.3917, 0.4072, 0.2669], ["O", "1a", 0.7086, 0.6022, 0.8773], ["O", "1a", 0.7899, 0.105, 0.705], ["O", "1a", 0.9669, 0.6481, 0.9971], ["O", "1a", 1.0145, 0.1782, 0.8367]], "relaxed_in": "r²SCAN+rVV10", "starting_structure": "a measured one from the Crystallography Open Database"}, "ground_state": {"method": "r²SCAN+rVV10", "program": "dft", "energy_above_hull_meV_per_atom": 251, "band_gap_eV": 1.9, "magnetic_order": "none"}, "notes_on_the_results": {"notes": ["Spin–orbit coupling doesn't change the gap in r²SCAN on this structure, and so is taken not to change HSE06's.", "The remaining notes are on the crystal's structure and ground state.", "Its volume ends 10% smaller and its cell's a ends 9% shorter than in the measured structure from which it began. The calculation leaves out thermal and zero-point expansion."]}, "run_times": {"this_property": ["HSE06 single point with band energies (46 atoms, 30 k-points, bands at 6 k-points): 34 s on 32 vCPUs (AMD EPYC).", "r²SCAN single point, 2 runs (46 atoms): 9 s (30 k-points) and 80 s (112 k-points) on 16 vCPUs.", "r²SCAN single point with band energies, 2 runs (46 atoms, 30 k-points): 18 s (bands at 45 k-points) and 36 s (bands at 139 k-points) on 16 vCPUs.", "r²SCAN+SOC single point with band energies (46 atoms, 30 k-points, with a search for the band edges over many further k-points): 1.8 min on 16 vCPUs (AMD EPYC).", "Together these used 85 vCPU-minutes.", "Of these, the runs added for a study of the band edges with spin–orbit coupling (methods run: r²SCAN, r²SCAN+SOC) used 66 vCPU-minutes.", "A calculation may also rest on runs that weren't added for it."]}}